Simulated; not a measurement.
{"property": "adsorption energy", "adsorbate": "SiMe3(NHSiMe3)", "adsorbate_name": "hexamethyldisilazane", "adsorbate_formula": "C6H19NSi2", "surface": "bare RuAl(110)", "series": ["Adsorption of trimethylsilyl compounds, Me3SiX, on bare RuAl(110), changing the group X", "Adsorption of SiMe3(NHSiMe3) on bare silicides and aluminides, changing the compound"], "definition": "The energy of the slab with one adsorbate, less those of the relaxed clean slab and the free adsorbate, so that a negative one means binding. It has no zero-point, thermal or spin–orbit term.", "method": "Plane-wave PAW DFT, with a dipole correction and Gaussian smearing of 0.2 eV, extrapolated to none. r²SCAN+rVV10 relaxed the slabs at a cutoff of 570 eV with a shifted 2×2 mesh, and their energies are single points with a Γ-centred 3×3 mesh. rev-vdW-DF2 and vdW-DF2 each relaxed the lowest structure and its references again, with no search of its own (so a looser form may be lower in it) and with the slab scaled to its own lattice, at 510 eV (570 for vdW-DF2). The free adsorbate is in a box, at Γ with 0.01 eV of smearing, relaxed from a conformer that the learned potential OrbMol chose. The DFT code's cutoffs are the middle of a smooth edge, and its single points have its search for lower electronic states. The slab's runs have no spin, though r²SCAN+rVV10 would lower the clean one's free energy at this smearing by 0.04 eV by making it magnetic, which is probably an artefact.", "slab": "The slab was cut from the bulk crystal, with 4 atomic layers. The lowest 2 are held at the bulk's places. Its cell has 32 Ru and 32 Al, and one adsorbate on one side, which is 1.00 per nm².", "search": "The learned potential PET-MAD with D3 and another learned potential proposed poses from 240 starts and 48 further moves. DFT took a few steps in 11 trials, and went on to relax 6. The search was for the whole molecule, and didn't look for its reactions, whose products may lie much lower. Starts were put in contact, so a barrier may lie between the gas and a structure here.", "known_errors": "Against 16 measured energies of NH₃ and small organic molecules on Cu, Ag, Au and Pt, r²SCAN+rVV10 failed our check. It missed them by 0.22 eV on average (31% of their mean), always binding too strongly, and changes between like cases by 0.22 eV (42%). The other methods' errors in the energies were 11% in rev-vdW-DF2, 34% in vdW-DF2 and 55% in RPBE (4 cases). None of those adsorbates had Si. Against the RPA on its own structures, on Cu, Ru, Mo and TiN, r²SCAN+rVV10 bound molecules more strongly by 0.42 eV on average (44%, in 38 cases), and atoms and radicals by 0.45 eV (12%, in 17). rev-vdW-DF2 did so by 21% and 13%. In 70 random cases, two searches that were at least as thorough as this one differed by over 0.05 eV in five (by up to 1.2 eV, or about 50%), and in a sixth only one of them found a minimum with the molecule whole. So a lower structure is missed in a few per cent or more. In 25 cases, 1.3 to 2 times the area moved the energy by 0.02 eV on average (1%), and 0.19 at most. On ten metallic faces two more held layers moved CO's and O's energies by 0.06 eV on average (2%), and by 0.13 at most.", "adsorption_energy_eV": {"r²SCAN+rVV10": -1.19, "rev-vdW-DF2": -1.02, "vdW-DF2": -0.76}, "agreement": "The 3 functionals agree on the sign. They span 0.43 eV, or 36% of r²SCAN+rVV10's value.", "lower_product_from_another_start": {"about": "So in r²SCAN+rVV10 the whole adsorbate is at best metastable. The barrier to this wasn't calculated and may be high, and other products may lie lower.", "binding": "It is split into C5H16NSi2 (bonded to the surface's Ru) and CH3 (bonded to the surface's Ru). Within the adsorbate 1 Si–C bond opened.", "energy_from_the_same_zero_eV": {"r²SCAN+rVV10": -2.08, "rev-vdW-DF2": -1.82, "vdW-DF2": -0.41}}, "log10_of_the_desorption_rate_per_s": {"about": "Only an estimate, which takes the binding energy for the barrier. Its prefactor of 1e16 per second is assumed, and could be off by two or three powers of ten. Each 0.1 eV of error in the energy is about another, and r²SCAN+rVV10 mostly binds too strongly, so the true rate is probably higher, and may lie outside the range. A reaction may come first.", "150 °C": {"r²SCAN+rVV10": 2, "range_over_the_functionals": [2, 7]}, "300 °C": {"r²SCAN+rVV10": 6, "range_over_the_functionals": [6, 9]}}, "in_r²SCAN+rVV10": {"geometry": {"about": "A bond here is a distance within 0.4 Å of the sum of two covalent radii, or 0.3 Å with H.", "binding": "2 of its H are each bonded to 1 Ru of the surface.", "bonds_to_the_surface": {"adsorbate H (which had bonds to 1 C) to surface Ru": {"ang": [1.97, 2.05], "bond_index_ICOBI": [0.07, 0.06]}}, "height_of_its_lowest_C_over_the_outermost_Al_and_Ru_ang": 2.91, "its_most_changed_bonds_free_and_adsorbed_ang": {"C–H": [[1.092, 1.128], [1.092, 1.12], [1.092, 1.114], [1.093, 1.099]], "Si–C": [[1.872, 1.884], [1.871, 1.879], [1.869, 1.864], [1.871, 1.867]]}, "largest_move_in_the_slab_but_for_H_ang": {"Ru": 0.07}, "shortest_distance_to_its_periodic_images_ang": 3.2}, "parts_of_the_energy_eV": {"straining_the_slab": 0.04, "straining_the_adsorbate": 0.16, "between_its_periodic_images_without_the_slab": -0.04, "joining_the_two_in_those_shapes": -1.35}, "rVV10's_term_within_the_whole_eV": -0.68, "bader_charges_e": {"net_on_the_adsorbate's_atoms": -0.01, "at_its_closest_bonds_before_and_after": {"adsorbate H (which had bonds to 1 C)": [-0.01, -0.04], "surface Ru": [-1.84, -1.76]}}, "dipole_of_the_free_adsorbate_debye": 0.47, "work_function_clean_and_covered_eV": [4.82, 3.9], "d_band_centre_of_the_clean_site_from_the_fermi_level_eV": {"Ru": -0.92}, "other_relaxed_structures": [{"binding": "2 of its H are each bonded to 1 Ru of the surface; 1 of its C is bonded to 1 Ru of the surface.", "closest_bonds": ["adsorbate H (which had bonds to 1 C) to surface Ru, 1.99 Å", "adsorbate H (which had bonds to 1 C) to surface Ru, 2.03 Å"], "energy_from_the_same_zero_eV": -1.14}], "structure": {"about": "In Å, from the slab's nearest atom, with z along the outward normal.", "cell_ang": [[11.907, 0.0, 0.0], [-5.954, 8.42, 0.0], [0.0, 0.0, 30.0]], "adsorbate": ["Si 1.38 0.47 4.04", "C -0.01 0.04 2.84", "H 0.58 -0.06 1.88", "H -0.50 -0.92 3.05", "H -0.76 0.82 2.76", "C 2.70 -0.83 3.85", "H 3.15 -0.76 2.85", "H 2.30 -1.84 3.95", "H 3.51 -0.70 4.58", "C 0.66 0.52 5.76", "H -0.18 1.21 5.83", "H 1.41 0.84 6.50", "H 0.30 -0.47 6.05", "C 3.02 4.68 3.17", "Si 1.64 3.65 3.88", "C 0.04 4.07 2.99", "C 1.43 4.03 5.70", "N 2.08 1.99 3.63", "H 3.96 4.55 3.72", "H 2.79 5.74 3.13", "H 3.25 4.35 2.13", "H 0.18 3.68 1.95", "H -0.84 3.56 3.39", "H -0.16 5.14 2.96", "H 1.22 5.10 5.83", "H 2.33 3.79 6.26", "H 0.60 3.48 6.14", "H 2.81 1.90 2.92"], "nearest_atoms_of_the_slab": ["Ru 0.00 0.00 0.00", "Ru -0.01 4.22 -0.02", "Ru 3.00 4.21 -0.04", "Al 1.49 2.11 -0.10", "Al 1.49 -2.10 -0.09", "Ru 3.00 0.00 -0.08", "Al -1.50 2.11 -0.10", "Al 4.46 6.33 -0.10", "Al 4.48 2.10 -0.07", "Al 1.49 6.31 -0.09", "Al 4.46 -2.10 -0.07", "Ru 5.96 4.21 -0.08", "Ru -3.00 0.01 -0.08", "Ru -2.99 4.21 -0.08"]}}, "as_the_other_functionals_relaxed_it": {"rev-vdW-DF2": {"lattice_longer_by_percent": 0.5, "binding": "1 of its H is bonded to 1 Ru of the surface.", "bond_from_its_H_to_Ru_ang": 2.04}, "vdW-DF2": {"lattice_longer_by_percent": 2.7, "binding": "Its H is near enough to the surface's Ru for a long or partial bond.", "distance_from_its_H_to_Ru_ang": 2.41}}, "orbital_levels_from_the_vacuum_eV": {"about": "An empty level within 1.2 eV of the vacuum is left out.", "r²SCAN+rVV10": {"free_adsorbate": {"highest_filled": -5.75}}}, "runs_below": "They are those on the slab with its adsorbate, and any that ran out of memory. The references' had like inputs, and are left out with their warnings. The first steps were stopped after six on purpose, which the DFT code can call a failure.", "run_times": ["run in the DFT code that needed more memory: 43 s on 8 vCPUs (AMD EPYC).", "relaxations with a learned potential, and not DFT (92 atoms): 43 s on one shared H100.", "search for poses with the learned potential PET-MAD-S 1.6.0 and D3 (92 atoms): 1,097 s on 16 vCPUs (AMD EPYC).", "r²SCAN+rVV10 first steps from several poses in the DFT code, 4 runs (92 atoms): 194 to 1,505 s each on 8 vCPUs (AMD EPYC, Intel Xeon).", "r²SCAN+rVV10 relaxation, 6 runs (92 atoms): 148 to 1,449 s each on 8 vCPUs (AMD EPYC, Intel Xeon).", "r²SCAN+rVV10 single point, 3 runs (92 atoms): 404 to 770 s each on 8 vCPUs (AMD EPYC, Intel Xeon).", "rev-vdW-DF2 relaxation, 2 runs (92 atoms): 810 to 1,130 s each on 8 vCPUs (Intel Xeon).", "rev-vdW-DF2 single point, 2 runs (92 atoms): 62 to 88 s each on 8 vCPUs (AMD EPYC).", "vdW-DF2 relaxation, 2 runs (92 atoms): 257 to 508 s each on 8 vCPUs (AMD EPYC).", "vdW-DF2 single point, 2 runs (92 atoms): 119 to 174 s each on 8 vCPUs (Intel Xeon)."]}